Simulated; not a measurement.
{"series": "Permittivity and gap: a (001) superlattice of perovskite BaTiO₃ and BaZrO₃, stress-free", "what_changes": "the number of planes of each", "about": "These values are gathered from the members' own records, and the series may have further members that aren't given here. A pair of members is compared in the methods that have both. The methods disagree on it if two put it in opposite orders, each by more than any stated margin, and it's otherwise too close to tell if one is within that margin. Signs are counted likewise. A percentage is null where the mean size is within the margin. Agreement between methods doesn't show that they're right.", "quantities": [{"quantity": "1000 over the mean static permittivity", "methods_and_checks": [{"for": ["BaTiO₃ alone"], "about": "DFT in VASP at 0 K, in small ordered cells, from structures that the learned potential PET-MAD proposed. Each functional has its own relaxations. A ferroelectric cell's permittivity is that of one frozen domain. So a dopant or strain that makes it more polar can lower it here, and yet raise it at room temperature, by bringing the Curie point nearer. No such permittivity has a check against measurements. Of the checks against measurements that bear on such cells, r²SCAN+rVV10 passed 2 and missed 2, as the members' records say."}, {"for": ["3 and 1", "1 and 1", "2 and 2"], "about": "DFT in VASP at 0 K, in small ordered cells, from structures that the learned potential PET-MAD proposed. Each functional has its own relaxations. A ferroelectric cell's permittivity is that of one frozen domain. So a dopant or strain that makes it more polar can lower it here, and yet raise it at room temperature, by bringing the Curie point nearer. No such permittivity has a check against measurements. Of the checks against measurements that bear on such cells, r²SCAN+rVV10 passed 2 and missed 2, as the members' records say. None was of a superlattice."}], "members": [{"member": "BaTiO₃ alone", "note": "By formal charges, its ions' shifts give a polarisation in µC/cm² of 23.4 in r²SCAN+rVV10, 22.7 in PBEsol and 17.7 in the LDA. Its own record lists a doubt.", "r²SCAN+rVV10": 20.5, "PBEsol": 17.9, "LDA": 11.2}, {"member": "3 and 1", "note": "By formal charges, its ions' shifts give a polarisation in µC/cm² of 23.2 in r²SCAN+rVV10, 22.7 in PBEsol and 19.2 in the LDA. Its own record lists a doubt.", "r²SCAN+rVV10": 21.3, "PBEsol": 18.2, "LDA": 17.9}, {"member": "1 and 1", "note": "By formal charges, its ions' shifts give a polarisation in µC/cm² of 18.6 in r²SCAN+rVV10, 19.8 in PBEsol and 17.5 in the LDA. Its own record lists a doubt.", "r²SCAN+rVV10": 26.2, "PBEsol": 22.6, "LDA": 24.0}, {"member": "2 and 2", "note": "By formal charges, its ions' shifts give a polarisation in µC/cm² of 17.8 in r²SCAN+rVV10, 17.9 in PBEsol and 16.2 in the LDA. Its own record lists a doubt.", "r²SCAN+rVV10": 25.7, "PBEsol": 23.2, "LDA": 24.8}], "agreement": {"margin": 0.4, "all methods": {"on_each_member's_sign": {"agree": 4, "disagree": 0}, "on_each_pair's_order": {"agree": 4, "disagree": 1, "too_close_to_tell": 1}}, "PBEsol against r²SCAN+rVV10": {"on_each_member's_sign": {"agree": 4, "disagree": 0}, "on_each_pair's_order": {"agree": 4, "disagree": 1, "too_close_to_tell": 1}, "mean_difference": -2.95, "mean_absolute_difference_as_percent_of_the_mean_size": 12.6, "mean_absolute_difference_in_changes_between_members_as_percent_of_their_mean_size": 17.7}, "LDA against r²SCAN+rVV10": {"on_each_member's_sign": {"agree": 4, "disagree": 0}, "on_each_pair's_order": {"agree": 5, "disagree": 1}, "mean_difference": -3.95, "mean_absolute_difference_as_percent_of_the_mean_size": 16.9, "mean_absolute_difference_in_changes_between_members_as_percent_of_their_mean_size": 122.8}}}, {"quantity": "the gap, in eV", "methods_and_checks": [{"for": ["BaTiO₃ alone"], "about": "DFT in VASP at 0 K, in small ordered cells, from structures that the learned potential PET-MAD proposed. Each functional has its own relaxations, but for the hybrids and any G₀W₀, which are on the r²SCAN+rVV10 structures. Of the checks against measurements that bear on such cells, HSE06 passed 1 and missed none, as the members' records say."}, {"for": ["3 and 1", "1 and 1", "2 and 2"], "about": "DFT in VASP at 0 K, in small ordered cells, from structures that the learned potential PET-MAD proposed. Each functional has its own relaxations, but for the hybrids and any G₀W₀, which are on the r²SCAN+rVV10 structures. Of the checks against measurements that bear on such cells, HSE06 passed 1 and missed none, as the members' records say. None was of a superlattice."}], "members": [{"member": "BaTiO₃ alone", "note": "Its own record lists a doubt.", "r²SCAN+rVV10": 2.75, "PBEsol": 2.32, "LDA": 2.13, "HSE06": 3.87, "dielectric-dependent hybrid": 3.88, "G₀W₀": 4.3}, {"member": "3 and 1", "note": "Its own record lists a doubt.", "r²SCAN+rVV10": 2.93, "PBEsol": 2.49, "LDA": 2.38, "HSE06": 4.05, "dielectric-dependent hybrid": 4.19}, {"member": "1 and 1", "note": "Its own record lists a doubt.", "r²SCAN+rVV10": 3.23, "PBEsol": 2.77, "LDA": 2.73, "HSE06": 4.33, "dielectric-dependent hybrid": 4.54}, {"member": "2 and 2", "note": "Its own record lists a doubt.", "r²SCAN+rVV10": 3.19, "PBEsol": 2.74, "LDA": 2.69, "HSE06": 4.3, "dielectric-dependent hybrid": 4.51}], "agreement": {"margin": 0.02, "all methods": {"on_each_member's_sign": {"agree": 4, "disagree": 0}, "on_each_pair's_order": {"agree": 6, "disagree": 0}}, "PBEsol against r²SCAN+rVV10": {"on_each_member's_sign": {"agree": 4, "disagree": 0}, "on_each_pair's_order": {"agree": 6, "disagree": 0}, "mean_difference": -0.445, "mean_absolute_difference_as_percent_of_the_mean_size": 14.7, "mean_absolute_difference_in_changes_between_members_as_percent_of_their_mean_size": 5.9}, "LDA against r²SCAN+rVV10": {"on_each_member's_sign": {"agree": 4, "disagree": 0}, "on_each_pair's_order": {"agree": 6, "disagree": 0}, "mean_difference": -0.543, "mean_absolute_difference_as_percent_of_the_mean_size": 17.9, "mean_absolute_difference_in_changes_between_members_as_percent_of_their_mean_size": 24.1}, "HSE06 against r²SCAN+rVV10": {"on_each_member's_sign": {"agree": 4, "disagree": 0}, "on_each_pair's_order": {"agree": 6, "disagree": 0}, "mean_difference": 1.11, "mean_absolute_difference_as_percent_of_the_mean_size": 36.8, "mean_absolute_difference_in_changes_between_members_as_percent_of_their_mean_size": 4.1}, "dielectric-dependent hybrid against r²SCAN+rVV10": {"on_each_member's_sign": {"agree": 4, "disagree": 0}, "on_each_pair's_order": {"agree": 6, "disagree": 0}, "mean_difference": 1.25, "mean_absolute_difference_as_percent_of_the_mean_size": 41.5, "mean_absolute_difference_in_changes_between_members_as_percent_of_their_mean_size": 36.5}}}, {"quantity": "1000 over the static permittivity normal to the layers", "methods_and_checks": ["DFT in VASP at 0 K, in small ordered cells, from structures that the learned potential PET-MAD proposed. Each functional has its own relaxations. A ferroelectric cell's permittivity is that of one frozen domain. So a dopant or strain that makes it more polar can lower it here, and yet raise it at room temperature, by bringing the Curie point nearer. No such permittivity has a check against measurements. Of the checks against measurements that bear on such cells, r²SCAN+rVV10 passed 2 and missed 2, as the members' records say. None was of a superlattice."], "members": [{"member": "3 and 1", "note": "By formal charges, its ions' shifts give a polarisation in µC/cm² of 23.2 in r²SCAN+rVV10, 22.7 in PBEsol and 19.2 in the LDA. Its own record lists a doubt.", "r²SCAN+rVV10": 11.7, "PBEsol": 9.8, "LDA": 10.3}, {"member": "1 and 1", "note": "By formal charges, its ions' shifts give a polarisation in µC/cm² of 18.6 in r²SCAN+rVV10, 19.8 in PBEsol and 17.5 in the LDA. Its own record lists a doubt.", "r²SCAN+rVV10": 18.5, "PBEsol": 15.9, "LDA": 17.4}, {"member": "2 and 2", "note": "By formal charges, its ions' shifts give a polarisation in µC/cm² of 17.8 in r²SCAN+rVV10, 17.9 in PBEsol and 16.2 in the LDA. Its own record lists a doubt.", "r²SCAN+rVV10": 18.1, "PBEsol": 16.4, "LDA": 17.9}], "agreement": {"margin": 0.4, "all methods": {"on_each_member's_sign": {"agree": 3, "disagree": 0}, "on_each_pair's_order": {"agree": 2, "disagree": 0, "too_close_to_tell": 1}}, "PBEsol against r²SCAN+rVV10": {"on_each_member's_sign": {"agree": 3, "disagree": 0}, "on_each_pair's_order": {"agree": 2, "disagree": 0, "too_close_to_tell": 1}, "mean_difference": -2.07, "mean_absolute_difference_as_percent_of_the_mean_size": 12.8, "mean_absolute_difference_in_changes_between_members_as_percent_of_their_mean_size": 13.2}, "LDA against r²SCAN+rVV10": {"on_each_member's_sign": {"agree": 3, "disagree": 0}, "on_each_pair's_order": {"agree": 2, "disagree": 0, "too_close_to_tell": 1}, "mean_difference": -0.9, "mean_absolute_difference_as_percent_of_the_mean_size": 5.6, "mean_absolute_difference_in_changes_between_members_as_percent_of_their_mean_size": 17.6}}}, {"quantity": "the permittivity between fields of ±1 MV/cm normal to the layers", "methods_and_checks": ["DFT in VASP at 0 K, in small ordered cells, from structures that the learned potential PET-MAD proposed. Each functional has its own relaxations. Of the checks against measurements that bear on such cells, r²SCAN+rVV10 passed none and missed 1, as the members' records say. None was of a superlattice."], "members": [{"member": "3 and 1", "note": "Its own record lists a doubt.", "r²SCAN+rVV10": 81.0, "PBEsol": 91.9, "LDA": 90.3}, {"member": "1 and 1", "note": "Its own record lists a doubt.", "r²SCAN+rVV10": 53.4, "PBEsol": 62.0, "LDA": 56.9}, {"member": "2 and 2", "note": "Its own record lists a doubt.", "r²SCAN+rVV10": 54.7, "PBEsol": 60.2, "LDA": 55.2}], "agreement": {"margin": 2.4, "all methods": {"on_each_member's_sign": {"agree": 3, "disagree": 0}, "on_each_pair's_order": {"agree": 2, "disagree": 0, "too_close_to_tell": 1}}, "PBEsol against r²SCAN+rVV10": {"on_each_member's_sign": {"agree": 3, "disagree": 0}, "on_each_pair's_order": {"agree": 2, "disagree": 0, "too_close_to_tell": 1}, "mean_difference": 8.33, "mean_absolute_difference_as_percent_of_the_mean_size": 13.2, "mean_absolute_difference_in_changes_between_members_as_percent_of_their_mean_size": 19.6}, "LDA against r²SCAN+rVV10": {"on_each_member's_sign": {"agree": 3, "disagree": 0}, "on_each_pair's_order": {"agree": 2, "disagree": 0, "too_close_to_tell": 1}, "mean_difference": 4.43, "mean_absolute_difference_as_percent_of_the_mean_size": 7.0, "mean_absolute_difference_in_changes_between_members_as_percent_of_their_mean_size": 31.9}}}]}